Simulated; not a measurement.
{"formula": "LaYNi2B2N2", "space_group": "P4mm", "property": "relaxed structure and formation energy", "method": {"name": "r²SCAN", "program": "dft", "known_error": "On compounds other than oxides and halides in our tests, it missed measured formation enthalpies by 0.06 eV per atom and volumes by 1.6% on average. Its competing phases and elements may have used any of our builds. Put on one zero, their energies agreed within 0.13 meV per atom in nine of ten, but about one magnetic run in fifty ended in another state."}, "notes": ["A learned potential took the relaxation's first steps, and DFT finished it. No distortion of lower symmetry was looked for, except any that an order of spins or orbitals brings, so the crystal may be unstable against one.", "The hull is built from a list of measured and predicted phases of these elements, in the same method. Most of those were relaxed by a learned potential and then loosely by DFT, which in a few left the potential's cell as it was.", "In our tests the cohesive energies of 22 transition metals missed by 0.4 eV per atom on average, and a compound carries its elements' errors in proportion.", "The states at the Fermi level are averaged over about 0.1 eV.", "A label such as B1 counts that element's sites, in the structure's order.", "Our list of phases has no other structure of this formula, so none was compared."], "structure": {"cell": {"a": 3.594, "c": 7.582}, "sites": [["La", "1a", 0, 0, 0], ["Y", "1b", 0.5, 0.5, 0.3428], ["Ni", "2c", 0.5, 0, 0.6682], ["B", "1a", 0, 0, 0.5187], ["B", "1b", 0.5, 0.5, 0.8273], ["N", "1a", 0, 0, 0.3278], ["N", "1b", 0.5, 0.5, 0.0208]], "relaxed_in": "r²SCAN", "before_relaxation": {"source": "a calculated one from the Open Quantum Materials Database", "space_group": "P4mm", "cell": {"a": 3.607, "c": 7.549}, "sites": [["La", "1a", 0, 0, 0], ["Y", "1b", 0.5, 0.5, 0.3419], ["Ni", "2c", 0.5, 0, 0.6682], ["B", "1a", 0, 0, 0.5193], ["B", "1b", 0.5, 0.5, 0.8278], ["N", "1a", 0, 0, 0.3271], ["N", "1b", 0.5, 0.5, 0.0217]]}}, "values": {"formation_energy_eV_per_atom": -1.084, "energy_above_hull_meV_per_atom": 44, "cohesive_energy_eV_per_atom": 6.0, "band_gap_eV": 0.0, "states_at_fermi_level_per_eV_per_atom": 0.41, "unenhanced_sommerfeld_coefficient_mJ_per_K2_per_mol_of_atoms": 0.98, "density_g_per_cm3": 6.7, "volume_Å3_per_atom": 12.24, "magnetic_order": "none", "dimensions_of_bonding": 3, "is_polar": true, "nearest_neighbours_Å": {"B–N": 1.45, "Ni–B": 2.12, "Y–N": 2.44, "La–N": 2.49}, "neighbours": {"La": "5 N (1 at 2.49 and 4 at 2.55 Å), 5 B (4 at 2.86 and 1 at 3.65 Å), 4 Ni at 3.09 Å, 4 La at 3.59 Å and 4 Y at 3.63 Å [1 more B at 3.93 Å]", "Y": "5 N (1 at 2.44 and 4 at 2.54 Å), 4 B at 2.87 Å, 4 Ni at 3.05 Å, 4 Y at 3.59 Å and 4 La at 3.63 Å", "Ni": "4 B (2 at 2.12 and 2 at 2.16 Å), 4 Ni at 2.54 Å, 2 Y at 3.05 Å and 2 La at 3.09 Å [NiB₄ tetrahedron, angles 107 to 116°]", "B1 and B2": "1 N at 1.45 to 1.47 Å and 4 Ni at 2.12 to 2.16 Å", "N1": "1 B at 1.45 Å, 1 La at 2.49 Å and 4 Y at 2.54 Å", "N2": "1 B at 1.47 Å, 1 Y at 2.44 Å and 4 La at 2.55 Å"}, "lowest_mixture_of_other_formulas": [{"formula": "Y3Ni2B2N3", "space_group": "I4/mmm", "share_of_atoms": 0.417, "formation_energy_eV_per_atom": -1.365, "structure_is_by_analogy": true}, {"formula": "La3B2N4", "space_group": "Immm", "share_of_atoms": 0.281, "formation_energy_eV_per_atom": -1.514, "structure_is_from": "the Materials Project"}, {"formula": "LaNi12B6", "space_group": "Cmc2_1", "share_of_atoms": 0.186, "formation_energy_eV_per_atom": -0.407, "structure_is_from": "the Materials Project"}, {"formula": "LaNi3B", "space_group": "Imma", "share_of_atoms": 0.077, "formation_energy_eV_per_atom": -0.433, "structure_is_from": "the Materials Project"}, {"formula": "La2NiB10", "space_group": "Pbam", "share_of_atoms": 0.039, "formation_energy_eV_per_atom": -0.623, "structure_is_by_analogy": true}], "energy_above_that_mixture_meV_per_atom": 44}, "notes_on_the_results": {"notes": ["Through its 5 N, La shares edges with 4 La and 4 Y, and corners with 4 La (La–N–La 173°). Through its 5 N, Y shares edges with 4 La and 4 Y, and corners with 4 Y (Y–N–Y 175°). That count leaves out Ni and B.", "The formation energy is relative to double hcp La, hcp Y (ferromagnetic in r²SCAN, unlike the real metal; the moments lower that metal by about 40 meV per Y atom), ferromagnetic fcc Ni, α-rhombohedral B and N₂ molecules.", "No lower state came from starting with parallel or opposed spins."]}, "run_times": {"relaxation_and_ground_state": ["The learned potential PET-OMat, first guess at the structure, which DFT may not use (8 atoms): 10 s on 4 vCPUs (AMD EPYC).", "r²SCAN single point, 11 runs: from 9 s (8 atoms, 300 k-points, light settings) to 37 s (16 atoms, 150 k-points, spin-polarised, light settings) on 4 vCPUs (AMD EPYC), summing to 3.5 min.", "r²SCAN single point (16 atoms, 150 k-points, spin-polarised, light settings): 17 s on 16 vCPUs (AMD EPYC).", "r²SCAN relaxation (8 atoms, 384 k-points, 6 steps): 22 s on 4 vCPUs (AMD EPYC).", "r²SCAN relaxation (8 atoms, 968 k-points, 5 steps): 14 s on 16 vCPUs (AMD EPYC).", "r²SCAN single point with band energies (8 atoms, 432 k-points, bands at 205 k-points): 22 s on 4 vCPUs (AMD EPYC).", "Together these used 26 vCPU-minutes."]}}